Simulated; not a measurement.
{"fragment": "RuI", "formula": "RuI", "face": "RuAl(100)", "about": "Part of a network of reactions for the thermal atomic layer deposition of RuAl on itself. The slab was cut from the crystal at rev-vdW-DF2's lattice (a = 2.993 Å), and is 8.8 Å thick, with its lowest 57% of atoms held and Al outermost. In rev-vdW-DF2 it had the lowest surface energy of 8 endings of 5 low-index faces that aren't polar, each in its smallest cell, at chemical potentials midway between those of the film's equilibria with its two neighbouring solids. In rev-vdW-DF2's tests of this slab with Cl, CO and an adatom, a finer k-mesh than the energies' moved an energy of adsorption by up to 0.02 eV (0.9%), a wider cell (where the site was the same) by 0.02 eV (0.9%), and more held layers by 0.02 eV (1.2%), where the percentages are of those energies' mean size.", "method": "Plane-wave PAW DFT. rev-vdW-DF2 made the structures and vibrations, from starts that learned potentials proposed, and r²SCAN+rVV10, optB88-vdW and RPBE are single points on those structures. optB88-vdW is close kin to rev-vdW-DF2, so their agreement shows little, and RPBE has no dispersion, so it binds large fragments too weakly. A star marks what is adsorbed. Each fragment is alone in its cell on a clean face, where a film that grows is crowded and rough. Energies are electronic, with no zero-point energy unless they say so. The slab is Al48Ru36, with its lowest 48 atoms held, in a cell of 1.07 nm² by 25 Å, with a dipole correction. Its k-mesh is 2×2 shifted for structures and 3×3 for energies, which are extrapolated from a Gaussian smearing of 0.2 eV. Each energy had a search for lower electronic states. rev-vdW-DF2's also tested for a magnet, and the other methods have spin only where it found one. Free molecules and solids were relaxed in rev-vdW-DF2 too, in cells and meshes of their own, and each method has one cutoff for them and the slab. Atoms count as bonded within 1.22 times the sum of their covalent radii plus 0.1 Å, and hollows of different stacking aren't told apart. Wavenumbers are with the slab held still, so by the reduced mass the stretch of a bond to one of its atoms is too low, by up to about half where that atom is much the lighter.", "search": "The learned potential PET-MAD relaxed 40 starts, which were made by docking it at random sites. It then tried 16 changes to the lowest. Another learned potential relaxed 48 more starts. DFT relaxed 2 of the proposed structures.", "known_errors": ["Against 9 binding energies of H, O and small molecules on Ru, Rh and Ir, derived from measurements, the mean absolute error was 0.33 eV (29% of the mean size) in rev-vdW-DF2, 0.49 (43%) in r²SCAN+rVV10, 0.33 (29%) in optB88-vdW and 0.29 (25%) in RPBE. In rev-vdW-DF2, all of them were too strong. RPBE's error is mostly that of NH₃ and two alkanes, which it binds too weakly or not at all. In rev-vdW-DF2, 7 differences between them of over 0.2 eV (0.61 on average) were 25% off, and 100% had the right sign. So rev-vdW-DF2 missed our pass mark (0.2 eV and 25%, with differences under 50% off and 85% right in sign). Trends between faces are barely tested. No measured case had a halogen, a precursor or a large ligand, or was on Mo or a compound.", "In all 26 whole reactions that were checked against tabulated enthalpies (of metal halides, carbonyls and RuO₄), all four methods put the way from the gaseous precursor to the film too far uphill, by a mean 1.6 to 1.9 eV a molecule (47% to 57% of the mean size). Their spread doesn't show this error, and how it's shared among the steps is unknown.", "A random 75 early fragments were searched again, about three times as hard and from another seed. In rev-vdW-DF2 that found a state over 0.1 eV lower (3% of a mean formation energy) in 6 of them, by at most 0.8 eV. The larger ones among them had had about 50 to 65 starts on PET-MAD, where later ones have 112."], "formation_energy_eV": {"reaction": "Ru(solid) + HI(g) → RuI* + 0.5 H2(g)", "rev-vdW-DF2": -0.8, "r²SCAN+rVV10": -0.62, "optB88-vdW": -1.02, "RPBE": -0.96, "range": "0.40 eV, 47% of their mean size (0.40 eV without RPBE)", "signs": "agree"}, "in_rev-vdW-DF2": {"bonded": "Ru to 4 Al and 1 Ru", "bonds_to_the_slab_Å": {"Ru1–Al(s)": [2.46, 2.47, 2.47, 2.47], "Ru1–Ru(s)": [3.02]}, "own_bonds_Å": {"Ru1–I2": 2.53}, "bader_charge_e": -2.22, "bader_charges_e": {"Ru1": -1.85, "I2": -0.37}, "work_function_eV": {"clean": 3.36, "with_it": 4.77}, "d_band_centre_of_the_bonded_atoms_when_clean_eV": -1.24, "largest_move_of_a_slab_atom_Å": 0.18, "wavenumbers_cm-1": "12 12 106 144 144 268", "structure_Å": "Ru1 0.00 0.00 1.58; I2 0.00 -0.03 4.11; Ru(s) 0.00 0.00 -1.44; Al(s) -1.96 -0.39 0.14; Al(s) -0.39 1.96 0.14; Al(s) 1.96 0.39 0.14; Al(s) 0.39 -1.96 0.14"}, "run_times": ["a search for a fragment's poses with the learned potential PET-MAD (86 atoms): 201 s on 16 vCPUs (AMD EPYC).", "relaxations with a learned potential, and not DFT (86 atoms): 6 s on one shared H100.", "rev-vdW-DF2 relaxation of a slab, 3 runs (84 to 86 atoms): 28 to 119 s each on 16 vCPUs (AMD EPYC).", "rev-vdW-DF2 single point on a slab, with a search for lower electronic states, 3 runs (84 to 86 atoms): 19 to 278 s each on 16 vCPUs (AMD EPYC).", "r²SCAN+rVV10 single point on a slab, with a search for lower electronic states, 2 runs (84 to 86 atoms): 89 to 157 s each on 16 vCPUs (AMD EPYC).", "optB88-vdW single point on a slab, with a search for lower electronic states, 2 runs (84 to 86 atoms): 42 to 55 s each on 16 vCPUs (AMD EPYC).", "RPBE single point on a slab, with a search for lower electronic states, 2 runs (84 to 86 atoms): 21 to 36 s each on 16 vCPUs (AMD EPYC).", "rev-vdW-DF2 force constants of an adsorbate by finite differences in the DFT code (86 atoms): 186 s on 16 vCPUs (AMD EPYC)."]}